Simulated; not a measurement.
{"formula": "C6H5F3N2OS", "space_group": "Pnma", "property": "relaxed structure and formation energy", "method": {"name": "r²SCAN+rVV10", "program": "dft", "known_error": "On molecular and organic crystals with hydrogen in our tests, none with a Hubbard U, it put 14 formation energies 0.1 eV per atom below their measured enthalpies, and made volumes 5% too small, on average. Its competing phases and elements may have used any of our builds. Put on one zero, their energies agreed within 0.13 meV per atom in nine of ten, but about one magnetic run in fifty ended in another state."}, "notes": ["The hull is built from a list of measured and predicted phases of these elements, in the same method. Most of those were relaxed by a learned potential and then loosely by DFT, which in a few left the potential's cell as it was.", "The formation energy leaves out zero-point energy, which matters with so much hydrogen, and in our tests those of compounds rich in N–H bonds lay 0.06 to 0.19 eV per atom below their measured enthalpies.", "The cohesive energy is relative to free atoms, and not to free molecules.", "An organic compound can lie far above the hull and still keep, since its bonds change only over high barriers.", "The groups are judged by their atoms' distances, and leave out bonds to metals.", "A label such as C1 counts that element's sites, in the structure's order.", "The formation energy is relative to graphite, H₂ molecules, O₂ molecules, N₂ molecules, orthorhombic S₈ and F₂ molecules.", "Our list of phases has no other structure of this formula, so none was compared.", "In a crystal of molecules, the gap in r²SCAN+rVV10 was typically 35 to 45% narrower than by G₀W₀ in our tests."], "structure": {"cell": {"a": 16.914, "b": 6.659, "c": 6.747}, "sites": [["C", "4c", 0.0026, 0.25, 0.0049], ["C", "4c", 0.0802, 0.25, 0.3117], ["C", "4c", 0.1445, 0.25, -0.0037], ["C", "4c", 0.1511, 0.25, 0.1951], ["C", "4c", 0.215, 0.25, 0.8597], ["C", "4c", 0.4376, 0.25, 0.1682], ["H", "4c", 0.0694, 0.25, 0.7532], ["H", "4c", 0.2073, 0.25, 0.2701], ["H", "4c", 0.3865, 0.25, 0.2649], ["H", "8d", 0.0619, 0.6175, 0.5736], ["O", "4c", 0.0794, 0.25, 0.4938], ["N", "4c", 0.0085, 0.25, 0.2079], ["N", "4c", 0.073, 0.25, 0.9051], ["S", "4c", 0.4182, 0.25, 0.6222], ["F", "4c", 0.2826, 0.25, 0.9616], ["F", "8d", 0.2147, 0.0874, 0.7418]], "relaxed_in": "r²SCAN+rVV10", "before_relaxation": {"source": "a measured one from the Crystallography Open Database", "space_group": "Pnma", "cell": {"a": 17.426, "b": 6.945, "c": 6.816}, "sites": [["C", "4c", 0.0075, 0.25, 0.0148], ["C", "4c", 0.0812, 0.25, 0.3234], ["C", "4c", 0.1455, 0.25, 0.0128], ["C", "4c", 0.1501, 0.25, 0.2068], ["C", "4c", 0.2152, 0.25, 0.8799], ["C", "4c", 0.4405, 0.25, 0.1663], ["H", "4c", 0.073, 0.25, 0.8], ["H", "4c", 0.198, 0.25, 0.273], ["H", "4c", 0.403, 0.25, 0.226], ["H", "8d", 0.056, 0.649, 0.584], ["O", "4c", 0.0801, 0.25, 0.5016], ["N", "4c", 0.012, 0.25, 0.2166], ["N", "4c", 0.0762, 0.25, 0.918], ["S", "4c", 0.4255, 0.25, 0.6098], ["F", "4c", 0.2791, 0.25, 0.9823], ["F", "8d", 0.2157, 0.0986, 0.7637]]}}, "values": {"formation_energy_eV_per_atom": -0.555, "energy_above_hull_meV_per_atom": 234, "cohesive_energy_eV_per_atom": 4.78, "band_gap_eV": 2.9, "gap_is_direct": false, "least_direct_gap_eV": 2.95, "density_g_per_cm3": 1.84, "volume_Å3_per_atom": 10.56, "magnetic_order": "none", "covalent_groups_of_non_metals_per_formula_unit": {"C6H5F3N2OS": 1}, "dimensions_of_bonding": 0, "is_polar": false, "nearest_neighbours_Å": {"H–N": 1.03, "C–H": 1.08, "C–O": 1.23, "C–F": 1.33, "C–C": 1.35, "C–N": 1.36, "C–S": 1.67}, "neighbours": {"C1": "2 N at 1.37 Å (115° apart) and 1 S at 1.67 Å", "C2": "1 O at 1.23 Å, 1 N at 1.40 Å and 1 C at 1.43 Å", "C3": "2 C at 1.35 and 1.51 Å and 1 N at 1.36 Å", "C4": "1 H at 1.08 Å and 2 C at 1.35 and 1.43 Å (C–C–C 119°)", "C5": "3 F (1 at 1.33 and 2 at 1.34 Å) and 1 C at 1.51 Å", "C6": "3 H (1 at 1.08 and 2 at 1.09 Å) and 1 N at 1.46 Å", "H1": "1 N at 1.03 Å, facing 1 O at 1.76 Å (N–H···O 171°)", "H2, H3 and H4": "1 C at 1.08 to 1.09 Å", "O": "1 C at 1.23 Å", "N1": "3 C (1 at 1.37, 1 at 1.40 and 1 at 1.46 Å)", "N2": "1 H at 1.03 Å and 2 C at 1.36 and 1.37 Å (C–N–C 124°)", "S": "1 C at 1.67 Å", "F1 and F2": "1 C at 1.33 to 1.34 Å"}, "lowest_mixture_of_other_formulas": [{"formula": "NH4(HF)3F", "space_group": "R3c", "share_of_atoms": 0.476, "formation_energy_eV_per_atom": -1.365, "structure_is_from": "the Materials Project"}, {"formula": "C", "share_of_atoms": 0.304}, {"formula": "CO2", "space_group": "Pa-3", "share_of_atoms": 0.083, "formation_energy_eV_per_atom": -1.384, "structure_is_from": "the Materials Project"}, {"formula": "N2", "space_group": "P4_2/mnm", "share_of_atoms": 0.071, "formation_energy_eV_per_atom": -0.047, "structure_is_from": "the Materials Project"}, {"formula": "S", "share_of_atoms": 0.056}, {"formula": "CF4", "space_group": "C2/c", "share_of_atoms": 0.01, "formation_energy_eV_per_atom": -2.036, "structure_is_from": "the Materials Project"}], "energy_above_that_mixture_meV_per_atom": 234}, "measured": ["Measured at an unlisted temperature: a = 17.426 Å, b = 6.945 Å and c = 6.816 Å (Tinant et al., Acta Crystallographica C, 1992; COD 2000468). The relaxed volume is 7.9% smaller. In the measured cell, the relaxed fractional coordinates put every atom but H within 0.17 Å of its measured place, and every H within 0.40 Å. A measured place of H is often rough, above all where it was found with X-rays, which hardly see H and put it too near the atom that it is bonded to.", "Measured: volume 11.46 Å³/atom (diffraction)."], "notes_on_the_results": {"notes": ["DFT reaches this structure both by itself and after a learned potential has taken the relaxation's first steps. No distortion of lower symmetry was looked for, except any that an order of spins or orbitals brings, so the crystal may be unstable against one.", "Its volume ends 8% smaller than in the measured structure from which it began. The calculation leaves out thermal and zero-point expansion.", "The strongest bonds, judged by their lengths, form separate C₆H₅ON₂SF₃ groups, and the shortest contact between those is H–O at 1.76 Å. Between atoms other than H it is O–N at 2.78 Å.", "No moments survive from a start with parallel spins.", "The band gap is indirect, from the zone-boundary point k = (0, 0.5, 0) to a point near k = (0, 0, 0.33). The least direct gap lies at Γ. Here k is in the reciprocal axes of the conventional cell."]}, "run_times": {"relaxation_and_ground_state": ["The learned potential PET-MAD, first guess at the structure, which DFT may not use (72 atoms): 24 s on 4 vCPUs (Intel Xeon).", "r²SCAN+rVV10 single point, 2 runs (72 atoms, 12 k-points, spin-polarised): 20 to 24 s each on 16 vCPUs (Intel Xeon).", "r²SCAN+rVV10 relaxation, 4 runs (72 atoms): from 17 s (12 k-points, 3 steps) to 51 s (12 k-points, 12 steps) on 16 vCPUs (Intel Xeon), summing to 2.4 min.", "r²SCAN+rVV10 single point with band energies, 2 runs (72 atoms, 18 k-points): 19 s (bands at 37 k-points) and 19 s (bands at 15 k-points) on 16 vCPUs.", "Together these used 61 vCPU-minutes."]}}